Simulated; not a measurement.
{"defect": "interstitial O", "place": "1.5 Å into the amorphous InGaZnO₄ from interface 2, amorphous InGaZnO₄ over amorphous Al₂O₃", "stack": "amorphous Al₂O₃ on amorphous InGaZnO₄", "series": ["interstitial O in a stack of amorphous Al₂O₃ on amorphous InGaZnO₄, by its depth at interface 2, amorphous InGaZnO₄ over amorphous Al₂O₃"], "model": "The clean cell has 270 atoms and is 11.0 × 11.0 Å in the plane. It repeats 14 Å of amorphous InGaZnO₄ and 11 Å of amorphous Al₂O₃, with no vacuum. The periodic stack has 14 Å of amorphous InGaZnO₄ and 11 Å of amorphous Al₂O₃, with two abrupt interfaces and no hydrogen. Both glasses were melted and quenched together, with walls to keep their cations from mixing, on the learned potential NEP89, and then annealed on the learned potential PET-MAD, while a restraint kept the layers from polarising along the normal. This one was chosen from 8 that r²SCAN relaxed, by their energies, gaps, built-in fields and odd coordinations. r²SCAN aged it by keeping whichever of 630 local disturbances lowered it, and relaxed its atoms and its period at a fixed area. The disorder of so small a cell leaves a built-in field of about 0.4 V/nm in the amorphous InGaZnO₄, in r²SCAN. It is one model of many possible local structures.", "method": "Plane-wave PAW DFT in our DFT code, with waves that fade out about a cutoff of 510 eV and end at 561, the one k-point (¼, ¼, ¼) and 0.01 eV of Gaussian smearing. The meta-GGA r²SCAN and the screened hybrid HSE06 each relaxed all the atoms, at a fixed lattice. The learned potential PET-MAD, which knows no charge, relaxed 76 starts near this site and proposed 32 forms. Rough neutral single points, and then the relaxed states' orbitals, suggested which charges could be stable with the Fermi level between about -0.1 and 4.2 eV on HSE06's scale below. No charge past ±4 was tried, nor past ±2 in a cell that differs from the clean one only by an O atom or an added H. r²SCAN relaxed the likeliest forms, and some that were built by rule, with the charge 0, −1 or −2. In each charge that it held, it also relaxed any new form among the lowest two that another learned potential found from those forms and 32 or more distortions. That search had two rounds, whose starts and forms are counted together, repeats included. The second had more and other distortions, and handed up to twice as many forms to r²SCAN. HSE06 relaxed the lowest of them and further starts, with the charge +1, 0, −1 or −2. Each charge's lowest state was then solved again, in every functional, with a free spin and a search for lower electronic states. A charge counts only if it stays at the defect. Its periodic images are removed by this study's own solution of Komsa and Pasquarello's model, with a Gaussian charge and a fitted dipole between layers of calculated permittivity, lined up at the far atoms. As a check, HSE06 relaxed each state again in a cell of twice the area, without that search. A layer's band edges are calculated apart, in the same functional on a k-mesh, and lined up by the potential at its inner atoms. They are the bulk material's, and lack a thin layer's confinement, though a monolayer's are those of the lone sheet. A crystal's have r²SCAN's shift from spin–orbit coupling, which nothing else has, and a glass's lie in the tails of its bands. No energy has vibrations or temperature.", "known_errors": "Against 10 measured levels of dangling bonds at Si and SiC under SiO₂, HSE06 was 0.58 eV off on average (28% of the gap). That failed our check, as it did no better between like cases than predicting no change. On Si its +1/0 levels were on average 0.31 eV too low (28%), and its 0/−1 levels 0.13 eV too high (12%). On SiC those of a C adatom over a second-layer C, which may not be the measured centre, were 2.01 eV too high (62%). Against 46 measured levels of main-group defects in bulk crystals, placed in the middle of such stacks' channels, HSE06 gave a value for 43, and was 0.13 eV off on average (7% of the gap). That missed our marks, but beat predicting no change between like cases. Against 24 measured levels of transition metals placed likewise, HSE06 was 0.18 eV off on average (13% of the gap). That passed our check. Against 9 measured levels in insulators, which are less surely assigned, HSE06 gave a value for 7, and was 0.54 eV off on average (8% of the insulator's calculated gap), mostly too low. That missed our marks, but beat predicting no change between like cases. Against 36 measured valence offsets at insulators, HSE06 was 0.73 eV off on average (36% of their size), mostly too low. That missed our marks, but beat predicting no change between like cases. HSE06's isotropic hyperfine couplings were a median of 22% from 9 measured ones. That missed our marks, but beat predicting no change between like cases. This stack's HSE06 barrier for holes from amorphous InGaZnO₄ into amorphous Al₂O₃, as a mean over its interfaces, is 1.21 eV (127%) under one laboratory's measurement, and has the opposite sign, so which side's band edge is the higher is probably wrong here. A 4×4 k-mesh moved r²SCAN's formation energies of seven defects by up to 0.03 eV (about 1%) in a stack on Si that is 12 Å wide, and a Si vacancy's by 0.18 eV (about 5%) in one of 11 Å. The search for forms had one round unless the method says two, and it can miss a lower one, above all in a glass. After one round, a harder search put some charge over 0.1 eV lower in r²SCAN in 18 of 70 random defects, by 0.55 eV on average (19% of those formation energies) and up to 1.3. After two, a third round did so in 8 of 50 others, by 0.47 eV on average (23% of those formation energies) and up to 1.0. A state with fewer than two unpaired electrons had our DFT code's light search for lower electronic states, and its standard one lowered none of 180 such states. In 139 defects, VASP's r²SCAN levels on the same structures differed by 0.02 eV on average (0.8% of the first layer's HSE06 gap).", "notes": ["In HSE06's charge −2 the stack has rebonded well beyond the defect, and an atom over 5 Å away has moved by over 1 Å. Its energy and levels include that rearrangement.", "A cell of twice the area moves HSE06's energy of charge −1 by +0.17 eV and −2 by +0.35 eV, so the values aren't converged to better than that.", "A level within about 1 eV of an edge of amorphous InGaZnO₄ may be that of a carrier which the glass traps by itself, beside the defect.", "In HSE06 the valence band of amorphous Al₂O₃ reaches into the gap of amorphous InGaZnO₄, to 0.12 eV, so a level or a Fermi level under that lies in that band."], "conventions": "Edges, levels and orbitals count from each functional's own valence edge of amorphous InGaZnO₄, where that layer comes nearest to the defect. A formation energy has the Fermi level there, and exchanges atoms with O₂ molecules. Atoms keep their numbers in the clean stack. The near atoms' places count from the defect's centre, with z across the layers. Each is at its periodic image nearest that, so a bond may cross the cell's edge. An IAO charge is an atom's charge in our DFT code's intrinsic atomic orbitals. A distortion includes any shift of whole layers against each other, which so small a cell can exaggerate.", "band_edges_eV": {"HSE06": {"amorphous InGaZnO₄": {"valence": 0.0, "conduction": 2.62}, "amorphous Al₂O₃": {"valence": 0.12, "conduction": 5.55}}, "HISS": {"amorphous InGaZnO₄": {"valence": 0.0, "conduction": 3.55}, "amorphous Al₂O₃": {"valence": 0.05, "conduction": 6.56}}, "TASK": {"amorphous InGaZnO₄": {"valence": 0.0, "conduction": 2.47}, "amorphous Al₂O₃": {"valence": 0.01, "conduction": 6.13}}, "r²SCAN": {"amorphous InGaZnO₄": {"valence": 0.0, "conduction": 1.51}, "amorphous Al₂O₃": {"valence": 0.09, "conduction": 4.46}}}, "lowest held charges as the Fermi level rises through the gap of amorphous InGaZnO₄": {"HSE06": ["0", "−2"], "HISS": ["0", "−2"], "TASK": ["0", "−2"], "r²SCAN": ["0", "−2"]}, "charge_transition_levels": [{"charges": "0/−1", "eV": {"HSE06": 1.67, "HISS": 2.19, "TASK": 0.64, "r²SCAN": 0.61}, "against amorphous InGaZnO₄": {"in the gap": ["HSE06", "HISS", "TASK", "r²SCAN"]}, "in_HSE06": {"both_charges_can_be_the_lowest": false, "mass_weighted_distortion_angstrom_root_u": 15.0, "note": "The two charges differ in their bonds, so the distortion and any relaxation energy include that rebonding, which may have a barrier.", "note_on_the_distortion": "Its largest move is In24's, about 6 Å from the defect, and may be a rearrangement of the stack's own. The atoms within 5 Å of the defect give 8.3 Å√u.", "from the edges of amorphous InGaZnO₄, eV": {"over_valence": 1.67, "under_conduction": 0.95}, "from the edges of amorphous Al₂O₃, eV": {"over_valence": 1.55, "under_conduction": 3.88}, "eV in a cell of twice the area": 1.86}}, {"charges": "0/−2", "eV": {"HSE06": 1.45, "HISS": 1.91, "TASK": 0.54, "r²SCAN": 0.54}, "against amorphous InGaZnO₄": {"in the gap": ["HSE06", "HISS", "TASK", "r²SCAN"]}, "in_HSE06": {"both_charges_can_be_the_lowest": true, "mass_weighted_distortion_angstrom_root_u": 18.0, "note": "The two charges differ in their bonds, so the distortion and any relaxation energy include that rebonding, which may have a barrier.", "note_on_the_distortion": "Its largest move is In24's, about 6 Å from the defect, and may be a rearrangement of the stack's own. The atoms within 5 Å of the defect give 12.3 Å√u.", "from the edges of amorphous InGaZnO₄, eV": {"over_valence": 1.45, "under_conduction": 1.18}, "from the edges of amorphous Al₂O₃, eV": {"over_valence": 1.33, "under_conduction": 4.11}, "eV in a cell of twice the area": 1.63}}, {"charges": "−1/−2", "eV": {"HSE06": 1.22, "HISS": 1.63, "TASK": 0.43, "r²SCAN": 0.48}, "against amorphous InGaZnO₄": {"in the gap": ["HSE06", "HISS", "TASK", "r²SCAN"]}, "in_HSE06": {"both_charges_can_be_the_lowest": false, "mass_weighted_distortion_angstrom_root_u": 6.1, "note": "The two charges differ in their bonds, so the distortion and any relaxation energy include that rebonding, which may have a barrier.", "from the edges of amorphous InGaZnO₄, eV": {"over_valence": 1.22, "under_conduction": 1.4}, "from the edges of amorphous Al₂O₃, eV": {"over_valence": 1.1, "under_conduction": 4.33}, "at the fixed atoms of charge −1": {"vertical_level_eV": 3.03, "relaxation_energy_eV": 1.81}, "eV in a cell of twice the area": 1.41}}], "U = E(q+1) + E(q−1) − 2E(q), in eV, by q": {"−1": {"HSE06": -0.45, "HISS": -0.55, "TASK": -0.21, "r²SCAN": -0.13}}, "charge_states": [{"charge": "0", "formation_energy_eV": {"HSE06": 1.26, "HISS": 1.26, "r²SCAN": 1.03}, "in_HSE06": {"net_spin_moment_mu_B": 0, "atoms": [{"atom": "O271", "bonds_angstrom": {"O135": 1.476, "Al181": 1.842}, "bond_angles_degrees": [68.2], "iao_charge": -0.5}], "new_bonds_angstrom": {"O135–O271": 1.48, "Al181–O271": 1.84}, "largest_move_of_a_host_atom_angstrom": {"within 5 Å": 0.43, "beyond": 0.09}, "included_correction_for_periodic_images_eV": 0.0, "near_atoms_angstrom": {"O271": [0.0, 0.0, 0.0], "O135": [-0.93, -0.81, -0.81], "Al181": [0.1, 0.44, -1.79], "O114": [1.19, 1.79, -1.53], "In34": [-0.57, -0.58, 2.65], "O121": [-0.27, -2.46, 1.38], "O256": [-2.37, -0.25, 1.58], "Ga5": [-0.97, -2.81, -0.35], "In28": [2.81, 1.17, -0.44], "O194": [0.99, -0.73, -2.82], "Zn48": [1.83, -2.1, 1.46], "In32": [-3.15, -0.45, -0.36], "O208": [-1.2, 1.2, -2.76], "O76": [3.08, -0.38, 1.03], "O231": [-0.62, 1.46, 2.96], "Zn46": [0.4, 3.38, -0.79], "O65": [-0.78, 3.34, 0.84]}}, "change of HSE06's formation energy in a cell of twice the area, eV": -0.02, "higher_forms_without_the_electronic_search": {"r²SCAN": [{"eV_higher": 0.08, "net_spin_moment_mu_B": 0, "new_bonds_angstrom": {"Ga19–O271": 1.87, "In35–O271": 2.27, "Zn55–O271": 2.24, "O65–O271": 1.48}, "broken_bonds_angstrom": {"Ga19–O65": 2.62, "In35–O65": 2.84}}, {"eV_higher": 0.11, "net_spin_moment_mu_B": 0, "new_bonds_angstrom": {"In32–O271": 2.16, "O135–O271": 1.51, "Al181–O271": 1.82}, "broken_bonds_angstrom": {"In32–O135": 3.15}}, {"eV_higher": 0.25, "net_spin_moment_mu_B": 0, "new_bonds_angstrom": {"Ga19–O271": 1.88, "In39–O117": 2.34, "Zn46–O271": 1.98, "O65–O271": 1.45}, "broken_bonds_angstrom": {"Ga19–O65": 2.7, "In39–O72": 3.11, "Zn46–O65": 2.87}}, {"eV_higher": 0.42, "net_spin_moment_mu_B": 0, "new_bonds_angstrom": {"In28–O271": 2.21, "O114–O271": 1.56, "Al181–O271": 1.78}}, {"eV_higher": 0.52, "net_spin_moment_mu_B": 0, "new_bonds_angstrom": {"In32–O271": 2.18, "Zn55–O271": 2.17, "O109–O271": 1.5}, "broken_bonds_angstrom": {"In32–O109": 3.01}}, {"eV_higher": 0.62, "net_spin_moment_mu_B": 0, "new_bonds_angstrom": {"Zn46–O77": 2.3, "Zn46–O271": 2.05, "O136–O271": 1.45, "Al185–O271": 1.78}, "broken_bonds_angstrom": {"Zn46–O136": 2.77, "O136–Al185": 2.7}}]}}, {"charge": "−1", "formation_energy_eV": {"HSE06": 2.93, "HISS": 3.45, "r²SCAN": 1.64}, "in_HSE06": {"net_spin_moment_mu_B": 1, "atoms": [{"atom": "O271", "bonds_angstrom": {"Al181": 1.861, "In28": 2.316}, "bond_angles_degrees": [95.9], "iao_charge": -0.6}, {"atom": "O114", "bonds_angstrom": {"Al181": 1.838, "Zn46": 1.909, "In28": 2.093}, "bond_angles_degrees": [104.7, 114.9, 119.1], "iao_charge": -0.87, "iao_charge_in_the_clean_stack": -0.98}, {"atom": "In24", "bonds_angstrom": {"O195": 2.036, "O263": 2.111, "O91": 2.137, "O132": 2.189, "O110": 2.359}, "iao_charge": 1.15, "iao_charge_in_the_clean_stack": 1.16}, {"atom": "O248", "bonds_angstrom": {"Ga1": 1.827, "Zn41": 1.9, "Zn54": 1.946}, "bond_angles_degrees": [96.2, 111.0, 136.2], "iao_charge": -1.11, "iao_charge_in_the_clean_stack": -1.03}, {"atom": "O82", "bonds_angstrom": {"Al172": 1.885, "Al153": 1.97, "Al171": 2.014, "Al176": 2.133}, "bond_angles_degrees": [86.3, 91.2, 92.2, 92.8, 95.5, 176.5], "iao_charge": -0.87, "iao_charge_in_the_clean_stack": -0.87}, {"atom": "Al149", "bonds_angstrom": {"O105": 1.729, "O204": 1.753, "O130": 1.776, "O134": 1.784}, "bond_angles_degrees": [90.5, 98.6, 108.9, 114.7, 118.3, 124.0], "iao_charge": 1.3, "iao_charge_in_the_clean_stack": 1.29}, {"atom": "Al151", "bonds_angstrom": {"O217": 1.797, "O236": 1.813, "O139": 1.872, "O73": 1.931, "O125": 1.955}, "iao_charge": 1.31, "iao_charge_in_the_clean_stack": 1.32}, {"atom": "O233", "bonds_angstrom": {"Al147": 1.762, "Al141": 1.838, "Al150": 1.85}, "bond_angles_degrees": [103.6, 108.7, 132.5], "iao_charge": -0.88, "iao_charge_in_the_clean_stack": -0.84}], "new_bonds_angstrom": {"In24–O110": 2.36, "In28–O271": 2.32, "O73–Al151": 1.93, "O82–Al176": 2.13, "Al181–O271": 1.86}, "broken_bonds_angstrom": {"In24–O248": 3.58, "O82–Al149": 2.61, "Al151–O233": 2.58}, "largest_move_of_a_host_atom_angstrom": {"within 5 Å": 0.74, "beyond": 0.99}, "hirshfeld_spins": {"O271": 0.66, "O114": 0.28}, "hyperfine_couplings_MHz": [{"atom": "O271", "isotope": "O-17", "isotropic": -41.2, "principal_values": [-260.4, 67.7, 69.2]}, {"atom": "O114", "isotope": "O-17", "isotropic": -28.8, "principal_values": [-132.5, 23.0, 23.2]}, {"atom": "In34", "isotope": "In-115", "isotropic": -57.6, "principal_values": [-59.9, -58.6, -54.2]}, {"atom": "Al181", "isotope": "Al-27", "isotropic": -34.1, "principal_values": [-36.0, -33.8, -32.5]}], "localised_orbitals": [{"eV": 2.58, "spin": "down", "filling": 0.0, "share_on_the_near_atoms": 0.95, "largest_shares": {"O271": 0.58, "O114": 0.26}}], "included_correction_for_periodic_images_eV": -0.03, "near_atoms_angstrom": {"O271": [0.55, 0.17, 0.09], "Al181": [-0.06, 0.28, -1.67], "O135": [-1.31, -0.98, -1.38], "In34": [-0.41, -0.48, 2.33], "O114": [1.03, 1.75, -1.45], "O121": [-0.26, -2.36, 1.2], "O256": [-2.31, -0.19, 1.51], "In28": [2.66, 1.04, -0.34], "Ga5": [-1.06, -2.71, -0.52], "O194": [0.91, -0.75, -2.83], "Zn48": [1.88, -2.14, 1.39], "O208": [-1.24, 1.24, -2.72], "In32": [-3.19, -0.52, -0.39], "O76": [3.21, -0.5, 1.05], "O231": [-0.66, 1.5, 3.07], "Zn46": [0.28, 3.38, -0.83], "O65": [-0.81, 3.34, 0.87], "O73": [-1.5, -1.25, -4.12], "O195": [-1.38, -1.11, 4.33], "O91": [-3.46, 0.96, 3.73], "In24": [-1.86, 0.7, 5.13], "O236": [-0.39, 0.84, -5.59], "O139": [-3.02, 0.51, -5.01], "Al151": [-1.65, -0.44, -5.87], "O110": [0.27, 0.92, 6.1], "O263": [-2.27, 2.68, 5.74], "O217": [-0.6, -1.6, -6.74], "Zn54": [4.57, -1.37, 5.25], "Al141": [-2.89, 2.4, -6.11], "Al150": [-0.26, 1.99, -7.28], "O132": [-2.31, 0.44, 7.26], "O125": [-3.09, -1.17, -6.97], "O233": [-2.04, 1.53, -7.5], "O248": [-5.13, -0.29, 6.21], "Ga1": [5.23, 1.4, 6.51], "Zn41": [-4.17, -0.43, 7.84], "Al147": [-2.39, 1.41, -9.22], "Al176": [-5.48, -3.6, -8.58], "Al171": [3.26, -4.35, -10.41], "Al153": [-4.09, -2.84, -10.9], "O130": [4.36, -4.21, 10.71], "O82": [5.12, -3.64, -10.67], "O134": [2.9, -4.07, -12.25], "Al172": [-5.18, -5.37, -10.95], "O105": [4.96, -2.31, 12.21], "Al149": [4.42, -3.93, 12.46], "O204": [5.47, -5.26, -12.73]}}, "change of HSE06's formation energy in a cell of twice the area, eV": 0.17, "higher_forms_without_the_electronic_search": {"HSE06": [{"eV_higher": 0.11, "net_spin_moment_mu_B": 1, "new_bonds_angstrom": {"In28–O271": 2.2, "O73–Al151": 1.93, "O82–Al176": 2.14, "O139–Al141": 2.15, "Al181–O271": 1.82}, "broken_bonds_angstrom": {"O82–Al149": 2.62, "Al151–O233": 2.58}}], "r²SCAN": [{"eV_higher": 0.11, "net_spin_moment_mu_B": 1, "new_bonds_angstrom": {"In28–O271": 2.2, "O73–Al151": 1.93, "O82–Al176": 2.18, "O139–Al141": 2.17, "Al181–O271": 1.82}, "broken_bonds_angstrom": {"O82–Al149": 2.6, "Al151–O233": 2.58}}, {"eV_higher": 1.04, "net_spin_moment_mu_B": 1, "new_bonds_angstrom": {"In32–O271": 2.18, "Zn46–O271": 2.01, "Zn55–O271": 2.16, "Zn60–O126": 2.08}, "broken_bonds_angstrom": {"In32–O109": 3.39, "Zn46–O92": 3.38}}]}}, {"charge": "−2", "formation_energy_eV": {"HSE06": 4.15, "HISS": 5.08, "r²SCAN": 2.12}, "in_HSE06": {"net_spin_moment_mu_B": 0, "atoms": [{"atom": "O271", "bonds_angstrom": {"Al181": 1.846, "In34": 2.063, "In28": 2.16}, "bond_angles_degrees": [93.1, 130.3, 134.9], "iao_charge": -0.88}, {"atom": "In24", "bonds_angstrom": {"O195": 2.005, "O263": 2.115, "O91": 2.153, "O132": 2.251, "O110": 2.32, "O231": 2.48}, "iao_charge": 1.14, "iao_charge_in_the_clean_stack": 1.16}, {"atom": "O248", "bonds_angstrom": {"Ga1": 1.824, "Zn41": 1.897, "Zn54": 1.953}, "bond_angles_degrees": [96.8, 111.8, 138.6], "iao_charge": -1.11, "iao_charge_in_the_clean_stack": -1.03}, {"atom": "In34", "bonds_angstrom": {"O271": 2.063, "O67": 2.084, "O256": 2.09, "O231": 2.171, "O121": 2.213}, "iao_charge": 1.12, "iao_charge_in_the_clean_stack": 1.12}, {"atom": "O195", "bonds_angstrom": {"Zn50": 1.958, "In24": 2.005, "Zn42": 2.236}, "bond_angles_degrees": [88.5, 115.4, 139.0], "iao_charge": -1.11, "iao_charge_in_the_clean_stack": -0.99}, {"atom": "Zn41", "bonds_angstrom": {"O103": 1.892, "O248": 1.897, "O132": 2.089}, "bond_angles_degrees": [90.9, 103.8, 153.3], "iao_charge": 1.53, "iao_charge_in_the_clean_stack": 1.54}, {"atom": "O90", "bonds_angstrom": {"Ga2": 1.79, "In40": 2.049}, "bond_angles_degrees": [141.8], "iao_charge": -0.89, "iao_charge_in_the_clean_stack": -0.93}, {"atom": "O82", "bonds_angstrom": {"Al172": 1.885, "Al153": 1.966, "Al171": 2.017, "Al176": 2.139}, "bond_angles_degrees": [86.2, 91.3, 92.2, 92.7, 95.5, 176.4], "iao_charge": -0.87, "iao_charge_in_the_clean_stack": -0.87}], "new_bonds_angstrom": {"In24–O110": 2.32, "In24–O231": 2.48, "In28–O271": 2.16, "In34–O271": 2.06, "Zn42–O195": 2.24, "O73–Al151": 1.91, "O82–Al176": 2.14, "Al181–O271": 1.85}, "broken_bonds_angstrom": {"In24–O248": 3.67, "In34–O195": 3.01, "Zn41–O90": 2.4, "O82–Al149": 2.61, "Al151–O233": 2.61}, "largest_move_of_a_host_atom_angstrom": {"within 5 Å": 0.99, "beyond": 1.04}, "localised_orbitals": [{"eV": 0.49, "spin": "both", "filling": 1.0, "share_on_the_near_atoms": 0.64, "largest_shares": {"O114": 0.28, "O271": 0.25, "O207": 0.09, "O123": 0.05}}], "included_correction_for_periodic_images_eV": 0.1, "near_atoms_angstrom": {"O271": [0.61, 0.11, 0.12], "Al181": [-0.01, 0.33, -1.61], "In34": [-0.26, -0.35, 1.93], "O135": [-1.32, -0.95, -1.39], "O114": [1.1, 1.81, -1.63], "O121": [-0.26, -2.43, 1.17], "In28": [2.52, 1.01, -0.32], "O256": [-2.3, -0.2, 1.51], "Ga5": [-1.06, -2.7, -0.54], "O194": [0.92, -0.73, -2.82], "Zn48": [1.88, -2.18, 1.33], "O208": [-1.23, 1.25, -2.71], "In32": [-3.2, -0.53, -0.37], "O76": [3.22, -0.54, 1.06], "O231": [-0.66, 1.47, 3.05], "Zn46": [0.3, 3.33, -0.84], "O65": [-0.8, 3.34, 0.86], "O67": [1.18, -0.99, 3.29], "Zn42": [-3.37, -0.87, 3.11], "O195": [-1.63, -1.19, 4.48], "O91": [-3.46, 0.97, 3.72], "In24": [-1.83, 0.7, 5.1], "O110": [0.26, 0.92, 6.09], "Zn50": [-1.03, -2.46, 5.84], "O263": [-2.26, 2.67, 5.74], "Zn54": [4.54, -1.37, 5.22], "O132": [-2.31, 0.45, 7.28], "O248": [-5.17, -0.3, 6.23], "Ga1": [5.21, 1.39, 6.52], "Zn41": [-4.13, -0.43, 7.81], "Ga2": [3.4, 0.03, 8.75], "O103": [-3.3, -1.4, 9.2], "O90": [4.86, -0.97, 8.99], "Al176": [-5.47, -3.59, -8.57], "Al171": [3.26, -4.35, -10.4], "In40": [-5.42, -2.52, 10.13], "Al153": [-4.09, -2.84, -10.9], "O82": [5.13, -3.64, -10.68], "Al172": [-5.18, -5.37, -10.95]}}, "change of HSE06's formation energy in a cell of twice the area, eV": 0.35, "higher_forms_without_the_electronic_search": {"r²SCAN": [{"eV_higher": 0.12, "net_spin_moment_mu_B": 0, "new_bonds_angstrom": {"Ga6–O258": 2.13, "In23–O195": 2.5, "In28–O271": 2.17, "In34–O271": 2.06, "Zn42–O195": 2.18, "Zn60–O126": 2.25, "O73–Al151": 1.92, "O82–Al176": 2.15, "Al181–O271": 1.84}, "broken_bonds_angstrom": {"In34–O195": 3.82, "Zn60–O129": 2.53, "O82–Al149": 2.62, "Al151–O233": 2.59}}, {"eV_higher": 1.03, "net_spin_moment_mu_B": 0, "new_bonds_angstrom": {"In32–O271": 2.15, "Zn46–O271": 1.96, "O73–Al151": 1.87, "O135–Al160": 2.03, "O139–Al141": 2.03, "Al181–O271": 1.8, "Al187–O249": 1.97}, "broken_bonds_angstrom": {"Zn46–O92": 3.2, "O97–Al187": 2.49, "Al151–O233": 2.51}}, {"eV_higher": 1.44, "net_spin_moment_mu_B": 0, "new_bonds_angstrom": {"Ga6–O258": 2.15, "Ga16–O109": 2.06, "In32–O271": 2.14, "In35–O271": 2.25, "Zn46–O271": 1.99, "Zn55–O271": 2.11, "Zn60–O126": 1.92}, "broken_bonds_angstrom": {"In32–O109": 3.91, "In35–O126": 2.72, "Zn46–O92": 3.43, "Zn60–O68": 2.68}}]}}], "charges_tried_and_not_held": {"HSE06": {"+1": "the charge or a change of bonds went elsewhere in the stack"}}, "agreement_of_the_functionals": {"formation_energies_of_one_sign": "3 of 3"}, "run_times": ["r²SCAN relaxation in our DFT code, 25 runs (270 to 271 atoms): 71 to 933 s each on 16 vCPUs (AMD EPYC, AMD EPYC 9755, Intel Xeon).", "search of the defect's forms with the learned potential PET-MAD, 2 runs (271 atoms): 362 to 423 s each on 16 vCPUs (AMD EPYC, Intel Xeon).", "r²SCAN single point with a search for lower states in our DFT code, 4 runs (270 to 271 atoms): 135 to 323 s each on 16 vCPUs (AMD EPYC).", "r²SCAN rough single points on the proposed forms in our DFT code, 8 runs (271 atoms): 103 to 238 s each on 16 vCPUs (AMD EPYC, Intel Xeon).", "relaxations with a learned potential, and not DFT, 6 runs (271 atoms): 8 to 23 s each on one shared H100.", "HSE06 relaxation in our DFT code (270 atoms): 19 s on one H200.", "HSE06 single point with a search for lower states in our DFT code (270 atoms): 35 s on one H200.", "HSE06 relaxation in our DFT code, 3 runs (271 atoms): 270 to 567 s each on 16 vCPUs (AMD EPYC, AMD EPYC 9755).", "HSE06 relaxation in our DFT code, 3 runs (271 atoms): 494 to 3,864 s each on 32 vCPUs (AMD EPYC).", "HSE06 single point with a search for lower states in our DFT code, 5 runs (271 atoms): 39 to 406 s each on one H100.", "HISS single point with a search for lower states in our DFT code, 4 runs (270 to 271 atoms): 55 to 73 s each on one H100.", "TASK single point with a search for lower states in our DFT code, 3 runs (271 atoms): 13 to 15 s each on one H100.", "TASK single point with a search for lower states in our DFT code (270 atoms): 129 s on 16 vCPUs (AMD EPYC).", "r²SCAN relaxation in our DFT code (270 atoms): 14 s on one H100.", "HSE06 relaxation in our DFT code (540 atoms): 555 s on 60 vCPUs (Intel Xeon).", "HSE06 relaxation in our DFT code, 3 runs (541 atoms): 48 to 102 s each on one H100."]}